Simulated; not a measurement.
{"formula": "NiV3O8", "space_group": "P1", "property": "surface energy and band edges", "of": {"face": "(0 0 1)", "terminations": ["O, with O at 0.12 Å and O at 0.29 Å beneath it as cut", "O, with O at 0.09 Å and Ni at 0.36 Å beneath it as cut"]}, "method": {"name": "r²SCAN+U (U = 2.4 eV on Ni and 1 eV on V) on a slab", "program": "dft"}, "notes": ["The cut breaks 13.2 V–O (2.04 to 2.24 Å) and 4.4 Ni–O (2.12 Å) bonds per nm², for the two new faces together.", "The slab's two sides differ, so its energy and stress are their means, and any pair of numbers is in the order of the terminations.", "With a U, the d or f electrons at a face may have several states, and no other was sought.", "The slab is bare and stoichiometric. A learned potential (PET-OMat) chose its cut.", "The remaining notes are on the crystal's structure and ground state.", "In our tests on oxides, the gap in r²SCAN with a U missed measured ones by 0.5 eV on average, and was about as often too wide as too narrow.", "r²SCAN+U can choose the wrong magnetic order, or give one to a crystal that really has none."], "caution": "Some of these results are doubtful; see the notes after them.", "values": {"mean_surface_energy_J_per_m2": null, "ionisation_energy_eV": null, "electron_affinity_eV": null}, "structure": {"cell": {"a": 3.796, "b": 6.261, "c": 6.298, "alpha": 74.3, "beta": 89.87, "gamma": 72.44}, "sites": [["Ni", "1a", 0, 0, 0], ["V", "1a", 0.5795, 0.828, 0.396], ["V", "1a", 0.7534, 0.6079, 0.9815], ["V", "1a", 0.8797, 0.2129, 0.4138], ["O", "1a", 0.0441, 0.9005, 0.3517], ["O", "1a", 0.1702, 0.6491, 0.9855], ["O", "1a", 0.4182, 0.1525, 0.3794], ["O", "1a", 0.5441, 0.9052, 0.0588], ["O", "1a", 0.6432, 0.7034, 0.6805], ["O", "1a", 0.7376, 0.5183, 0.3314], ["O", "1a", 0.8484, 0.3159, 0.0434], ["O", "1a", 0.9219, 0.142, 0.6801]], "relaxed_in": "r²SCAN+U (U = 2.4 eV on Ni and 1 eV on V)", "starting_structure": "a calculated one from the Alexandria database", "slab": {"atoms": 72, "thickness_A": 18.1, "surface_cell": {"a": 6.27, "b": 7.59, "gamma": 72.3}}}, "ground_state": {"method": "r²SCAN+U", "program": "dft", "energy_above_hull_meV_per_atom": 51, "magnetic_order": "ferromagnetic", "kind_of_order_is_decided_in_this_method": false}, "notes_on_the_results": {"notes": ["Those differ slightly, which adds to the error of any difference between the runs, and can by itself fail a check.", "As cut, the slab has an electric field inside, from a polar cut or from charge that passes between its sides, and it wasn't relaxed. Another termination of this face needn't have one. Such a field tilts a slab's levels, and makes its energy depend on its thickness. So its figures are unreliable, and none is given as a value.", "The remaining notes are on the crystal's structure and ground state.", "The crystal's relaxation began in space group Cm with 12 atoms in the primitive cell, and didn't keep that symmetry.", "The magnetic order is undecided, since the lowest states are too close to rank with confidence."], "on_the_method": {"known_error": "None applies, since it gives no value."}}, "run_times": {"this_property": ["The learned potential PET-OMat, first guess at the structure, which DFT may not use (24 atoms): 10 s on 4 vCPUs (AMD EPYC).", "The learned potential PET-OMat, screening and relaxations of candidate slabs, 8 runs: from 10 s (at most 96 atoms) to 6.8 min (at most 96 atoms, 1 face) on 16 vCPUs, summing to 35 min.", "r²SCAN+U single point, 25 runs (spin-polarised): from 26 s (24 atoms, 120 k-points) to 19 min (72 atoms, 81 k-points, cell with vacuum) on 16 vCPUs, summing to 2.3 h.", "r²SCAN+U single point, 6 runs (spin-polarised, cell with vacuum): from 18 min (216 atoms, 8 k-points) to 45 min (216 atoms, 24 k-points) on 32 vCPUs, summing to 3.1 h.", "r²SCAN+U single point, with its SCF unconverged (144 atoms, 15 k-points, spin-polarised, cell with vacuum): 3.5 h on 32 vCPUs (AMD EPYC).", "r²SCAN+U single point, out of memory, 2 runs (144 atoms, spin-polarised, cell with vacuum): 17 s (15 k-points) and 22 s (36 k-points) on 32 vCPUs.", "r²SCAN+U single point (144 atoms, 15 k-points, spin-polarised, cell with vacuum): 58 min on 32 vCPUs (AMD EPYC).", "r²SCAN+U single point, unfinished (144 atoms, 45 k-points, spin-polarised, cell with vacuum): 44 min on 32 vCPUs (AMD EPYC).", "r²SCAN+U relaxation in a fixed cell, 5 runs (spin-polarised): from 81 s (24 atoms, 120 k-points, 7 steps) to 28 min (144 atoms, 6 k-points, cell with vacuum, 18 steps) on 16 vCPUs (AMD EPYC), summing to 63 min.", "r²SCAN+U relaxation in a fixed cell, 3 runs (216 atoms, spin-polarised, cell with vacuum): from 25 min (10 k-points, 7 steps) to 43 min (6 k-points, 15 steps) on 32 vCPUs (AMD EPYC), summing to 1.8 h.", "r²SCAN+U single point with band energies (216 atoms, 24 k-points, bands at 11 k-points, spin-polarised, cell with vacuum): 50 min on 32 vCPUs (Intel Xeon).", "r²SCAN+U single point with band energies, 2 runs (spin-polarised): 15 s (12 atoms, 128 k-points, bands at 1 k-point) and 18 min (216 atoms, 8 k-points, bands at 11 k-points, cell with vacuum) on 16 vCPUs (AMD EPYC).", "r²SCAN+U single point with band energies (12 atoms, 72 k-points, bands at 1 k-point, spin-polarised): 22 s on 4 vCPUs (AMD EPYC).", "HSE06 single point with band energies (12 atoms, 72 k-points, bands at 5 k-points, spin-polarised): 62 s on 16 vCPUs (AMD EPYC).", "Together these used 418 vCPU-hours.", "These runs were for 9 cuts of its faces together."]}}